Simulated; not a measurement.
{"formula": "Rb2K2RhO4", "space_group": "C2/m", "property": "electric field gradients and quadrupole couplings", "method": {"name": "r²SCAN", "program": "dft", "known_error": "In our tests on 74 crystals, none a known magnet or with a U, 83 quadrupole couplings lay typically 10% from the measured ones, but small ones can be far off, and in four salts with nearly degenerate d orbitals Fe's Mössbauer splittings were mostly 1.6 to 3 times too large."}, "notes": ["The gradients are for atoms at rest. Vzz is the tensor's principal value of largest size. A coupling is the size of eQVzz/h, for the isotope's tabulated quadrupole moment Q (Stone, IAEA, INDC(NDS)-0833, 2021).", "The gradients are those of the magnetic state, whose order, uneven filling of the orbitals or slight distortion can give a site a gradient or an asymmetry that the structure's symmetry forbids. Where it makes a site's atoms differ, the largest is given. An NQR line leaves out the hyperfine field of that order, which would split it.", "The remaining notes are on the crystal's structure and ground state.", "r²SCAN can choose the wrong magnetic order, or give one to a crystal that really has none."], "caution": "The crystal's structure or ground state is in some doubt; see the notes after the results.", "values": {"sites": {"Rb": {"Vzz_1e21_V_per_m2": -7.92, "asymmetry": 0.78, "isotope": "87Rb", "quadrupole_coupling_size_MHz": 25.6, "highest_NQR_line_MHz": 14.0}, "K": {"Vzz_1e21_V_per_m2": 3.58, "asymmetry": 0.18, "Vzz_axis": "at 82° to its shortest bond (to O)", "isotope": "39K", "quadrupole_coupling_size_MHz": 5.22, "highest_NQR_line_MHz": 2.62}, "Rh": {"Vzz_1e21_V_per_m2": 12.8, "asymmetry": 0.01}, "O": {"Vzz_1e21_V_per_m2": -7.44, "asymmetry": 0.13, "isotope": "17O", "quadrupole_coupling_size_MHz": 4.6, "highest_NQR_line_MHz": 1.38}}}, "structure": {"cell": {"a": 9.072, "b": 6.382, "c": 6.383, "beta": 103.23}, "sites": [["Rb", "4i", 0.1898, 0, 0.5879], ["K", "4i", 0.3726, 0, 0.1241], ["Rh", "2a", 0, 0, 0], ["O", "8j", 0.1008, 0.2114, 0.1928]], "relaxed_in": "r²SCAN", "starting_structure": "a calculated one, made by putting other elements into a structure from the Materials Project or the Crystallography Open Database and relaxing it with the learned potential PET-OMat"}, "ground_state": {"method": "r²SCAN", "program": "dft", "energy_above_hull_meV_per_atom": 0, "magnetic_order": "antiferromagnetic"}, "notes_on_the_results": {"notes": ["The remaining notes are on the crystal's structure and ground state.", "Without a U, the gap in r²SCAN of a compound with moments on an open d shell can be several times too narrow.", "The ground state leaves out spin–orbit coupling, which is strong on Rh, and can change or remove the moments, and with them the order and any gap."]}, "run_times": {"this_property": ["r²SCAN single point with electric field gradients (18 atoms, 120 k-points, spin-polarised): 60 s on 16 vCPUs (Intel Xeon)."]}}